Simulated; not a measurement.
{"formula": "C14H18ClCuN4S2", "space_group": "P-1", "property": "Bader charges", "method": {"name": "r²SCAN+rVV10, with Bader's analysis of the density", "program": "our DFT code", "known_error": "In our tests on over 100 crystals, our DFT code's and VASP's mean charges of an element differed by 0.01 e in the median, and by about 0.3 e at most, in perchlorates, where our DFT code's match a calculation with all the electrons."}, "notes": ["Sites are numbered by element in the order of the structure's list, and are given only where an element's atoms differ by 0.05 e or more.", "A Bader charge is not an oxidation state: in a salt it's usually smaller, and in an alloy it also counts how the atoms share the space.", "Our own script averages the atoms' charges, and gives any maximum of the density on a bond between two like atoms of a non-metal or metalloid to those atoms.", "The remaining notes are on the crystal's structure and ground state.", "r²SCAN binds monovalent Cu in halides too weakly against divalent Cu and the metal, by 0.3 to 0.5 eV for each Cu atom in our tests against measurement. So it makes the real CuCl, CuBr and CuI unstable, and halides with less Cu too stable.", "r²SCAN+rVV10 puts Cu's and Ag's filled d levels too high, so such a compound's gap is typically 0.6 to 1.1 eV too narrow, and can close."], "caution": "The crystal's structure or ground state is in some doubt; see the notes after the results.", "structure": {"cell": {"a": 8.749, "b": 9.33, "c": 11.205, "alpha": 68.23, "beta": 77.7, "gamma": 78.38}, "sites": [["N", "2i", 0.0018, 0.1266, 0.1173], ["N", "2i", 0.1586, 0.3522, 0.796], ["N", "2i", 0.3543, 0.2773, -0.0047], ["N", "2i", 0.4674, 0.0974, 0.6688], ["H", "2i", 0.0484, 0.7574, 0.3671], ["H", "2i", 0.092, 0.8706, 0.925], ["H", "2i", 0.0679, 0.1501, 0.8332], ["H", "2i", 0.1296, 0.678, 0.5369], ["H", "2i", 0.1124, 0.1054, 0.0702], ["H", "2i", 0.1569, 0.5241, -0.0452], ["H", "2i", 0.1263, 0.2115, 0.3097], ["H", "2i", 0.1127, 1.0144, 0.3991], ["H", "2i", 0.2397, 0.5647, 0.7383], ["H", "2i", 0.1146, 0.4806, 0.1255], ["H", "2i", 0.2297, 0.0702, 0.2418], ["H", "2i", 0.2526, 0.609, 1.0326], ["H", "2i", 0.2832, 0.2975, 0.9262], ["H", "2i", 0.3731, 0.1073, 0.5109], ["H", "2i", 0.4453, 0.1883, 0.0061], ["H", "2i", 0.3896, 0.3812, 0.3915], ["H", "2i", 0.4005, 0.6086, 0.2964], ["H", "2i", 0.4331, 0.8821, 0.1874], ["Cu", "2i", 0.394, 0.8889, 0.7781], ["C", "2i", -0.0214, 0.1137, 0.2409], ["C", "2i", 0.0131, 0.3202, 0.6512], ["C", "2i", 0.0304, 0.4702, 0.5626], ["C", "2i", 0.0782, 0.267, 0.7649], ["C", "2i", 0.1107, 0.5602, 0.5978], ["C", "2i", 0.173, 0.4964, 0.7129], ["C", "2i", 0.1204, 0.0999, 0.3009], ["C", "2i", 0.2079, 0.5039, 0.0412], ["C", "2i", 0.3371, 0.3694, 0.0632], ["C", "2i", 0.4227, 0.1737, 0.5512], ["C", "2i", 0.4328, 0.3295, 0.4838], ["C", "2i", 0.4509, 0.6648, 0.3452], ["C", "2i", 0.4962, 0.4164, 0.5347], ["C", "2i", 0.5311, 0.1796, 0.7176], ["S", "2i", 0.2028, 0.8834, 0.6704], ["S", "2i", 0.449, 0.3387, 0.1782], ["Cl", "2i", 0.2944, 0.9334, 0.9819]], "relaxed_in": "r²SCAN+rVV10", "starting_structure": "a measured one from the Crystallography Open Database"}, "values": {"mean_charges_e": {"N": -1.32, "H": 0.16, "Cu": 0.61, "C": 0.19, "S": -0.06, "Cl": -0.74}, "charges_of_unlike_sites_e": {"H1": 0.06, "H2": 0.48, "H3": 0.08, "H4": 0.07, "H5": 0.47, "H6": 0.03, "H7": 0.06, "H8": 0.06, "H9": 0.08, "H10": 0.05, "H11": 0.05, "H12": 0.09, "H13": 0.51, "H14": 0.08, "H15": 0.47, "H16": 0.09, "H17": 0.08, "H18": 0.1, "C1": 0.31, "C2": -0.03, "C3": -0.01, "C4": 0.56, "C5": -0.04, "C6": 0.54, "C7": -0.03, "C8": -0.02, "C9": 0.35, "C10": 0.52, "C11": -0.03, "C12": -0.04, "C13": -0.01, "C14": 0.51}, "mean_basin_volumes_Å3": {"N": 15.1, "H": 5.6, "Cu": 14.3, "C": 10.2, "S": 28.2, "Cl": 31.6}}, "ground_state": {"method": "r²SCAN+rVV10", "program": "our DFT code", "energy_above_hull_meV_per_atom": 169, "magnetic_order": "none"}, "notes_on_the_results": {"notes": ["The remaining notes are on the crystal's structure and ground state.", "The crystal's relaxation moved far from the starting structure.", "Its volume ends 9% smaller than in the measured structure from which it began. The calculation leaves out thermal and zero-point expansion."]}, "run_times": {"this_property": ["Our DFT code, r²SCAN+rVV10 single point with Bader charges (80 atoms, 48 k-points): 70 s on 16 vCPUs (Intel Xeon)."]}}